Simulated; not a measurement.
{"formula": "Sc4O", "space_group": "Cmce", "property": "surface energy and work function", "of": {"face": "(0 0 1)", "terminations": ["O, with Sc at 1.16 Å beneath it as cut", "Sc, with 2 Sc at 0.17 Å beneath it as cut"]}, "method": {"name": "r²SCAN on a slab", "program": "dft", "known_error": "In our r²SCAN tests on four faces of Fe and Ni, work functions were 0.25 to 1.0 eV too low, and Fe's mean surface energy matched measurement; other magnets' are untested."}, "notes": ["The slab was started in the crystal's magnetic order, and no other was tried at the face.", "The surface stress is rough: in our test on one face of a metal, it went from 0.8 to 1.9 N/m with the mesh and the thickness.", "The cut breaks 32.9 Sc–Sc (3.10 to 3.43 Å) and 8.2 Sc–O (2.23 to 2.24 Å) bonds per nm², for the two new faces together.", "The slab's two sides differ, so its energy and stress are their means, and any pair of numbers is in the order of the terminations.", "The slab is bare and stoichiometric. A learned potential (PET-OMat) chose its cut and starting positions, from which r²SCAN relaxed it, with its middle held. A reconstruction may have been missed, and no other thickness was tried.", "The remaining notes are on the crystal's structure and ground state.", "r²SCAN can give a metal moments that are too large, or that the real one lacks, and can choose the wrong order."], "caution": "The crystal's structure or ground state is in some doubt; see the notes after the results.", "structure": {"cell": {"a": 6.4, "b": 11.4, "c": 5.305}, "sites": [["Sc", "8e", 0.25, 0.0706, 0.25], ["Sc", "8f", 0, 0.1681, 0.7818], ["O", "4a", 0, 0, 0]], "relaxed_in": "r²SCAN", "starting_structure": "a calculated one from the Alexandria database", "slab": {"atoms": 20, "thickness_A": 10.6, "surface_cell": {"a": 6.4, "b": 6.54, "gamma": 60.7}}}, "values": {"mean_surface_energy_J_per_m2": 1.35, "work_function_eV": [3.79, 3.76], "mean_tensile_surface_stress_averaged_over_directions_N_per_m": 0.3, "outer_atoms_move_out_from_slab_middle_A": [{"O": -0.34}, {"Sc": -0.08}]}, "ground_state": {"method": "r²SCAN", "program": "dft", "energy_above_hull_meV_per_atom": 20, "magnetic_order": "ferromagnetic", "kind_of_order_is_decided_in_this_method": false}, "notes_on_the_results": {"notes": ["Another cut of this face gives 1.36 J/m².", "The remaining notes are on the crystal's structure and ground state.", "The magnetic order is undecided, since the lowest states are too close to rank with confidence."]}, "run_times": {"this_property": ["The learned potential PET-OMat, first guess at the structure, which DFT may not use (10 atoms): 7 s on 4 vCPUs (AMD EPYC).", "The learned potential PET-OMat, screening and relaxations of candidate slabs, 4 runs (at most 96 atoms): from 30 s (1 face) to 2.1 min (12 faces) on 16 vCPUs, summing to 4.2 min.", "r²SCAN relaxation in a fixed cell, 5 runs (spin-polarised, cell with vacuum): from 56 s (20 atoms, 42 k-points, 5 steps) to 7.3 min (40 atoms, 24 k-points, 6 steps) on 16 vCPUs (AMD EPYC), summing to 20 min.", "r²SCAN single point, 10 runs (spin-polarised): from 34 s (10 atoms, 1,053 k-points) to 7.3 min (40 atoms, 55 k-points, cell with vacuum) on 16 vCPUs (AMD EPYC), summing to 30 min.", "Together these used 14 vCPU-hours.", "These runs were for 5 cuts of its faces together."]}}